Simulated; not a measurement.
{"series": "Films of TiN(001) between two crystals of Al3Sc(111)", "what_changes": "the film's thickness", "about": "These values are gathered from the members' own records, and the series may have further members that aren't given here. A pair of members is compared in the methods that have both. The methods disagree on it if two put it in opposite orders, each by more than any stated margin, and it's otherwise too close to tell if one is within that margin. Signs are counted likewise. A percentage is null where the mean size is within the margin. Agreement between methods doesn't show that they're right.", "quantities": [{"quantity": "the specific resistance at 300 K, in fΩ m²", "methods_and_checks": ["Landauer transmission at zero bias between perfect leads, by plane-wave DFT, with every method on one structure. The value is 1/G − (1/G₁ + 1/G₂)/2, where G₁ and G₂ are the ballistic conductances of the two leads alone. This method missed its lab check. On sharp joins of 27 pairs of elemental metals, the main method differed from the resistances measured in cold, mostly sputtered multilayers by a factor of 1.8 on average, with 16 too high, and several off by over threefold. A magnet counted by a quarter of the sum of its two spins' resistances. Without the 4 pairs that mix most in those samples the mean factor was 1.6. Where two pairs' measurements differ by over 75%, it ordered them rightly 83% of the time. Through a layer of h-BN it was many orders of magnitude under the one measurement, whose transferred sheet may not have been in clean contact. We found no usable measurement for a conducting liner, a residue or a compound's join."], "members": [{"member": "1 atomic plane of TiN(001)", "note": "3:10:3 cells of Al3Sc:TiN:Al3Sc, with their closest rows of metal atoms 0° apart and strains of up to 2.3%. Other forms, in r²SCAN: 1.71 (0.02 J/m² higher).", "r²SCAN": 1.72, "PBEsol": 1.67, "LAK": 1.78}, {"member": "2 atomic planes of TiN(001)", "note": "3:10:3 cells of Al3Sc:TiN:Al3Sc, with their closest rows of metal atoms 0° apart and strains of up to 2.3%. Other forms, in r²SCAN: 3.55 (0.01 J/m² higher).", "r²SCAN": 3.47, "PBEsol": 3.41, "LAK": 3.62}, {"member": "4 atomic planes of TiN(001)", "note": "3:10:3 cells of Al3Sc:TiN:Al3Sc, with their closest rows of metal atoms 0° apart and strains of up to 2.3%. Other forms, in r²SCAN: 4.73 (0.01 J/m² higher).", "r²SCAN": 4.63, "PBEsol": 4.53, "LAK": 4.76}, {"member": "6 atomic planes of TiN(001)", "note": "3:10:3 cells of Al3Sc:TiN:Al3Sc, with their closest rows of metal atoms 0° apart and strains of up to 2.3%.", "r²SCAN": 4.57, "PBEsol": 4.53, "LAK": 4.72}], "agreement": {"margin": 0.02, "all methods": {"on_each_member's_sign": {"agree": 4, "disagree": 0}, "on_each_pair's_order": {"agree": 5, "disagree": 0, "too_close_to_tell": 1}}, "PBEsol against r²SCAN": {"on_each_member's_sign": {"agree": 4, "disagree": 0}, "on_each_pair's_order": {"agree": 5, "disagree": 0, "too_close_to_tell": 1}, "mean_difference": -0.0625, "mean_absolute_difference_as_percent_of_the_mean_size": 1.7, "mean_absolute_difference_in_changes_between_members_as_percent_of_their_mean_size": 1.9}, "LAK against r²SCAN": {"on_each_member's_sign": {"agree": 4, "disagree": 0}, "on_each_pair's_order": {"agree": 6, "disagree": 0}, "mean_difference": 0.122, "mean_absolute_difference_as_percent_of_the_mean_size": 3.4, "mean_absolute_difference_in_changes_between_members_as_percent_of_their_mean_size": 3.0}}}, {"quantity": "the work of adhesion (the least, where several interfaces were parted), in J/m²", "methods_and_checks": ["Plane-wave DFT, at 0 K, with the other methods as single points. Works of adhesion missed our lab check, on 12 similar pairs, nearly all with Cu. Clean cells at 0 K differed from the measurements, most of which were made hot, by 99% of their size on average (10 too high)."], "members": [{"member": "1 atomic plane of TiN(001)", "note": "3:10:3 cells of Al3Sc:TiN:Al3Sc, with their closest rows of metal atoms 0° apart and strains of up to 2.3%.", "r²SCAN": 1.65, "PBEsol": 1.81, "RPBE": 1.24}, {"member": "2 atomic planes of TiN(001)", "note": "3:10:3 cells of Al3Sc:TiN:Al3Sc, with their closest rows of metal atoms 0° apart and strains of up to 2.3%.", "r²SCAN": 1.25, "PBEsol": 1.45, "RPBE": 0.88}, {"member": "4 atomic planes of TiN(001)", "note": "3:10:3 cells of Al3Sc:TiN:Al3Sc, with their closest rows of metal atoms 0° apart and strains of up to 2.3%.", "r²SCAN": 1.31, "PBEsol": 1.47, "RPBE": 0.9}, {"member": "6 atomic planes of TiN(001)", "note": "3:10:3 cells of Al3Sc:TiN:Al3Sc, with their closest rows of metal atoms 0° apart and strains of up to 2.3%.", "r²SCAN": 1.25, "PBEsol": 1.38, "RPBE": 0.83}], "agreement": {"margin": 0.05, "all methods": {"on_each_member's_sign": {"agree": 4, "disagree": 0}, "on_each_pair's_order": {"agree": 4, "disagree": 0, "too_close_to_tell": 2}}, "PBEsol against r²SCAN": {"on_each_member's_sign": {"agree": 4, "disagree": 0}, "on_each_pair's_order": {"agree": 4, "disagree": 0, "too_close_to_tell": 2}, "mean_difference": 0.162, "mean_absolute_difference_as_percent_of_the_mean_size": 11.9, "mean_absolute_difference_in_changes_between_members_as_percent_of_their_mean_size": 16.7}, "RPBE against r²SCAN": {"on_each_member's_sign": {"agree": 4, "disagree": 0}, "on_each_pair's_order": {"agree": 4, "disagree": 0, "too_close_to_tell": 2}, "mean_difference": -0.402, "mean_absolute_difference_as_percent_of_the_mean_size": 29.5, "mean_absolute_difference_in_changes_between_members_as_percent_of_their_mean_size": 11.9}}}]}